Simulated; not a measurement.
{"material": "CaZrO₃/CaHfO₃ on KTaO₃(001)", "family": "junctions of perovskite oxides", "design": {"substrate": "KTaO3", "face": "001", "first": "CaZrO3", "second": "CaHfO3"}, "junction": "CaZrO₃/CaHfO₃ on KTaO₃(001)", "structure": "perovskite", "substrate": "KTaO₃", "face": "(001)", "method": {"program": "dft", "version": "0.2.0 for most permittivities and relaxations of superlattices", "settings": "PAW at 520 eV. Each layer is relaxed in r²SCAN as a strained bulk crystal. Its band edges are those of a dielectric-dependent hybrid, which is PBE0 with its share of exact exchange set once to the inverse of the layer's electronic permittivity in r²SCAN. r²SCAN adds the shifts from a finer k-mesh and from spin–orbit coupling. The potentials at the atoms of an r²SCAN superlattice line up the two layers, whose middles are held while the interfaces relax, and the barriers are the mean of its two interfaces'."}, "check_against_measurements": {"summary": "The barrier for holes was compared with five measured junctions (Schafranek et al., 2011; Treske et al., 2015; Baniecki et al., 2017; Kim et al., 2019; Hoffmann et al., 2026), which are too few for a verdict. Two of the five are photoemission values that their authors think 0.3 and 0.4 eV too small, and two more junctions were left out since laboratories disagree. Its mean error was 0.58 eV in a value, more than the measured values' mean size of 0.34 eV, and 0.43 eV in a change between two junctions, which beats predicting no change (0.73 eV) only through one of the five. Two barriers calculated as 1.1 eV were measured as 0.16 and 0.30 eV, and one calculated as −0.54 eV as 0.15 eV. HSE06, which hadn't been chosen beforehand, did better on the same five, with 0.37 eV in a value and 0.16 eV in a change. The barrier for electrons did worse than predicting no change, with a mean error of 1.2 eV on six junctions, whose values were derived from valence offsets and gaps, or from tunnelling fits that their authors call underestimates (Kim et al., 2017 and 2019; Cho et al., 2021). Alloys and the gaps are unchecked.", "properties": {"barrier for holes": {"bar": "missed, with too few cases, an error in a change of 0.43 eV, against a bar of 0.35 and 0.73 for predicting no change, and an error in a value of 0.58 eV, against a bar of 0.17", "least_change_taken_as_resolved": "0.75 eV"}}, "failed": {"barrier for electrons": "an error in a change of 0.83 eV, against a bar of 0.13 and 0.27 for predicting no change"}}, "warnings": "An alloy is one small ordered cell, the interfaces are undoped, and the atoms don't vibrate. Whether a layer could be grown, or would relax its strain, separate or take another structure, is untested. Each bulk layer keeps a centre of inversion, so a ferroelectric is calculated unpolarised. The superlattice's free planes can polarise. In five junctions with a titanate, barring their moves in the plane changed the r²SCAN line-up by up to 0.05 eV. Relaxed in the DFT code's r²SCAN, eleven alloys' lattice constants lay from 0.1% below to 0.8% above the interpolated ones, so an alloy's strains can be out by that much. Two B cations in equal amounts are in rock-salt order, whose gap may be far from a random alloy's. The layers share an AO plane at one interface and a BO₂ plane at the other, and the barriers are the mean of the two. Those planes leave no charge even where the cations' valences differ, so any electron gas is left out.", "definitions": "The barrier for electrons is the second layer's conduction edge less the first's, and that for holes is the first's valence edge less the second's. Of the four methods, the last is the result, and the only one that the check against measurements speaks of. The substrate only sets the lattice in the plane. Strain is positive under tension, against a lattice that in an alloy is interpolated linearly between calculated ones.", "barriers_from_the_first_layer_into_the_second_eV": {"r²SCAN": {"electrons": 0.511, "holes": -0.086}, "HSE06": {"electrons": 0.561, "holes": -0.089}, "dielectric-dependent hybrid": {"electrons": 0.598, "holes": -0.029}, "that hybrid with spin–orbit coupling": {"electrons": 0.571, "holes": -0.053}}, "calculated_alignment": "between straddling and staggered, as one barrier is under 0.1 eV", "layers": [{"material": "CaZrO₃", "is_an_ordered_model_of_an_alloy": false, "strains_along_the_cell_vectors_in_the_plane_percent": [-0.49, -0.49], "principal_strains_in_the_plane_percent": [-0.49, -0.49], "strain_along_the_growth_percent": 0.29, "mean_bonds_A": {"Zr–O": 2.096}, "mean_B_O_B_angles_degrees": {"in the plane": 145.6, "across the plane": 144.7}, "electronic_permittivity_r2scan": 4.26, "share_of_exact_exchange": 0.235, "orbitals_of_the_edges_r2scan": {"valence": {"O 2p": 0.989, "Zr 4p": 0.011}, "conduction": {"O 2p": 0.033, "Zr 4d": 0.967}}, "gap_eV": {"r²SCAN": 4.521, "HSE06": 5.586, "dielectric-dependent hybrid": 6.194, "that hybrid with spin–orbit coupling": 6.178}, "structure_before_relaxing_A": {"symbols": ["O", "O", "O", "O", "O", "O", "O", "O", "O", "O", "O", "O", "Zr", "Zr", "Zr", "Zr", "Ca", "Ca", "Ca", "Ca"], "cell": [[5.643, 0.0, 0.0], [0.0, 5.643, 0.0], [0.0, 0.0, 8.043853]], "positions": [[1.269675, 1.551825, -0.201096], [4.091175, 1.269675, 0.201096], [1.551825, 4.373325, -0.201096], [4.373325, 4.091175, 0.201096], [0.28215, 0.0, 2.010963], [2.53935, 2.8215, 2.010963], [1.269675, 1.551825, 4.223023], [4.091175, 1.269675, 3.82083], [1.551825, 4.373325, 4.223023], [4.373325, 4.091175, 3.82083], [-0.28215, 0.0, 6.03289], [3.10365, 2.8215, 6.03289], [0.0, 0.0, 0.0], [2.8215, 2.8215, 0.0], [0.0, 0.0, 4.021927], [2.8215, 2.8215, 4.021927], [2.8215, 0.0, 2.010963], [0.0, 2.8215, 2.010963], [2.8215, 0.0, 6.03289], [0.0, 2.8215, 6.03289]]}, "structure_after_relaxing_A": {"symbols": ["O", "O", "O", "O", "O", "O", "O", "O", "O", "O", "O", "O", "Zr", "Zr", "Zr", "Zr", "Ca", "Ca", "Ca", "Ca"], "cell": [[5.643, 0.0, 0.0], [0.0, 5.643, 0.0], [0.0, 0.0, 8.043001]], "positions": [[1.115718, 1.703704, 7.587001], [3.937218, 1.117796, 0.456], [1.705782, 4.525204, 7.587001], [4.527282, 3.939296, 0.456], [0.597996, 0.226672, 2.01075], [2.223504, 3.048172, 2.01075], [1.115718, 1.703704, 4.477501], [3.937218, 1.117796, 3.565501], [1.705782, 4.525204, 4.477501], [4.527282, 3.939296, 3.565501], [5.045004, -0.226672, 6.032251], [3.419496, 2.594828, 6.032251], [0.0, 0.0, 0.0], [2.8215, 2.8215, 0.0], [-0.0, -0.0, 4.021501], [2.8215, 2.8215, 4.021501], [2.88298, -0.262074, 2.01075], [-0.06148, 2.559426, 2.01075], [2.76002, 0.262074, 6.032251], [0.06148, 3.083574, 6.032251]]}}, {"material": "CaHfO₃", "is_an_ordered_model_of_an_alloy": false, "strains_along_the_cell_vectors_in_the_plane_percent": [0.04, 0.04], "principal_strains_in_the_plane_percent": [0.04, 0.04], "strain_along_the_growth_percent": -0.06, "mean_bonds_A": {"Hf–O": 2.082}, "mean_B_O_B_angles_degrees": {"in the plane": 147.2, "across the plane": 145.7}, "electronic_permittivity_r2scan": 4.09, "share_of_exact_exchange": 0.245, "orbitals_of_the_edges_r2scan": {"valence": {"O 2p": 0.982, "Hf 5p": 0.007, "Hf 4f": 0.009}, "conduction": {"O 2p": 0.034, "Hf 5d": 0.966}}, "gap_eV": {"r²SCAN": 4.946, "HSE06": 6.058, "dielectric-dependent hybrid": 6.763, "that hybrid with spin–orbit coupling": 6.695}, "structure_before_relaxing_A": {"symbols": ["O", "O", "O", "O", "O", "O", "O", "O", "O", "O", "O", "O", "Hf", "Hf", "Hf", "Hf", "Ca", "Ca", "Ca", "Ca"], "cell": [[5.643, 0.0, 0.0], [0.0, 5.643, 0.0], [0.0, 0.0, 7.975304]], "positions": [[1.269675, 1.551825, -0.199397], [4.091175, 1.269675, 0.199397], [1.551825, 4.373325, -0.199397], [4.373325, 4.091175, 0.199397], [0.28213, 0.0, 1.993826], [2.53937, 2.8215, 1.993826], [1.269675, 1.551825, 4.187049], [4.091175, 1.269675, 3.788255], [1.551825, 4.373325, 4.187049], [4.373325, 4.091175, 3.788255], [-0.28213, 0.0, 5.981478], [3.10363, 2.8215, 5.981478], [0.0, 0.0, 0.0], [2.8215, 2.8215, 0.0], [0.0, 0.0, 3.987652], [2.8215, 2.8215, 3.987652], [2.8215, 0.0, 1.993826], [0.0, 2.8215, 1.993826], [2.8215, 0.0, 5.981478], [0.0, 2.8215, 5.981478]]}, "structure_after_relaxing_A": {"symbols": ["O", "O", "O", "O", "O", "O", "O", "O", "O", "O", "O", "O", "Hf", "Hf", "Hf", "Hf", "Ca", "Ca", "Ca", "Ca"], "cell": [[5.643, 0.0, 0.0], [0.0, 5.643, 0.0], [0.0, 0.0, 7.972206]], "positions": [[1.129533, 1.690237, 7.539489], [3.951033, 1.131263, 0.432716], [1.691967, 4.511737, 7.539489], [4.513467, 3.952763, 0.432716], [0.579225, 0.209389, 1.993051], [2.242275, 3.030889, 1.993051], [1.129533, 1.690237, 4.418819], [3.951033, 1.131263, 3.553387], [1.691967, 4.511737, 4.418819], [4.513467, 3.952763, 3.553387], [5.063775, -0.209389, 5.979154], [3.400725, 2.612111, 5.979154], [0.0, -0.0, -0.0], [2.8215, 2.8215, -0.0], [0.0, -0.0, 3.986103], [2.8215, 2.8215, 3.986103], [2.878984, -0.253454, 1.993051], [-0.057484, 2.568046, 1.993051], [2.764016, 0.253454, 5.979154], [0.057484, 3.074954, 5.979154]]}}], "superlattice": {"thicknesses_A": {"CaHfO₃": 21.9, "CaZrO₃": 26.1}, "atoms_held": [1, 3, 6, 8, 11, 14, 17, 20, 23, 26, 29, 31, 34, 36, 39, 42, 45, 48, 51, 53, 56, 59, 63, 66, 70, 73, 76, 79, 82, 85, 89, 92, 95, 98, 102, 105, 108, 111, 115, 118], "structure_before_relaxing_A": {"symbols": ["O", "O", "O", "O", "O", "O", "O", "O", "O", "O", "O", "O", "O", "O", "O", "O", "O", "O", "O", "O", "O", "O", "O", "O", "O", "O", "O", "O", "O", "O", "O", "O", "O", "Hf", "Hf", "Hf", "Hf", "Hf", "Hf", "Hf", "Hf", "Hf", "Hf", "Hf", "Ca", "Ca", "Ca", "Ca", "Ca", "Ca", "Ca", "Ca", "Ca", "Ca", "Ca", "O", "O", "O", "O", "O", "O", "O", "O", "O", "O", "O", "O", "O", "O", "O", "O", "O", "O", "O", "O", "O", "O", "O", "O", "O", "O", "O", "O", "O", "O", "O", "O", "O", "O", "O", "O", "O", "O", "O", "Zr", "Zr", "Zr", "Zr", "Zr", "Zr", "Zr", "Zr", "Zr", "Zr", "Zr", "Zr", "Zr", "Ca", "Ca", "Ca", "Ca", "Ca", "Ca", "Ca", "Ca", "Ca", "Ca", "Ca", "Ca", "Ca"], "cell": [[5.643, 0.0, 0.0], [0.0, 5.643, 0.0], [0.0, 0.0, 48.06332]], "positions": [[1.129533, 1.690237, 47.630603], [1.129533, 1.690237, 7.539489], [1.129533, 1.690237, 15.511695], [3.951033, 1.131263, 8.404922], [3.951033, 1.131263, 16.377128], [1.691967, 4.511737, 47.630603], [1.691967, 4.511737, 7.539489], [1.691967, 4.511737, 15.511695], [4.513467, 3.952763, 8.404922], [4.513467, 3.952763, 16.377128], [0.579225, 0.209389, 1.993051], [0.579225, 0.209389, 9.965257], [0.579225, 0.209389, 17.937463], [2.242275, 3.030889, 1.993051], [2.242275, 3.030889, 9.965257], [2.242275, 3.030889, 17.937463], [1.129533, 1.690237, 4.418819], [1.129533, 1.690237, 12.391025], [1.129533, 1.690237, 20.363231], [3.951033, 1.131263, 3.553387], [3.951033, 1.131263, 11.525593], [3.951033, 1.131263, 19.497799], [1.691967, 4.511737, 4.418819], [1.691967, 4.511737, 12.391025], [1.691967, 4.511737, 20.363231], [4.513467, 3.952763, 3.553387], [4.513467, 3.952763, 11.525593], [4.513467, 3.952763, 19.497799], [5.063775, 5.433611, 5.979154], [5.063775, 5.433611, 13.95136], [3.400725, 2.612111, 5.979154], [3.400725, 2.612111, 13.95136], [3.400725, 2.612111, 21.923566], [-0.0, -0.0, 0.0], [-0.0, -0.0, 7.972206], [-0.0, -0.0, 15.944412], [2.8215, 2.8215, 7.972206], [2.8215, 2.8215, 15.944412], [-0.0, -0.0, 3.986103], [-0.0, -0.0, 11.958309], [-0.0, -0.0, 19.930515], [2.8215, 2.8215, 3.986103], [2.8215, 2.8215, 11.958309], [2.8215, 2.8215, 19.930515], [2.878984, 5.389546, 1.993051], [2.878984, 5.389546, 9.965257], [2.878984, 5.389546, 17.937463], [5.585516, 2.568046, 1.993051], [5.585516, 2.568046, 9.965257], [5.585516, 2.568046, 17.937463], [2.764016, 0.253454, 5.979154], [2.764016, 0.253454, 13.95136], [0.057484, 3.074954, 5.979154], [0.057484, 3.074954, 13.95136], [0.057484, 3.074954, 21.923566], [1.115718, 1.703704, 23.478317], [1.115718, 1.703704, 31.521318], [1.115718, 1.703704, 39.564319], [3.937218, 1.117796, 24.390317], [3.937218, 1.117796, 32.433318], [3.937218, 1.117796, 40.476319], [3.937218, 1.117796, 0.456], [1.705782, 4.525204, 23.478317], [1.705782, 4.525204, 31.521318], [1.705782, 4.525204, 39.564319], [4.527282, 3.939296, 24.390317], [4.527282, 3.939296, 32.433318], [4.527282, 3.939296, 40.476319], [4.527282, 3.939296, 0.456], [0.597996, 0.226672, 25.945067], [0.597996, 0.226672, 33.988068], [0.597996, 0.226672, 42.031069], [2.223504, 3.048172, 25.945067], [2.223504, 3.048172, 33.988068], [2.223504, 3.048172, 42.031069], [1.115718, 1.703704, 28.411818], [1.115718, 1.703704, 36.454819], [1.115718, 1.703704, 44.49782], [3.937218, 1.117796, 27.499818], [3.937218, 1.117796, 35.542819], [3.937218, 1.117796, 43.58582], [1.705782, 4.525204, 28.411818], [1.705782, 4.525204, 36.454819], [1.705782, 4.525204, 44.49782], [4.527282, 3.939296, 27.499818], [4.527282, 3.939296, 35.542819], [4.527282, 3.939296, 43.58582], [5.045004, 5.416328, 21.923567], [5.045004, 5.416328, 29.966568], [5.045004, 5.416328, 38.009569], [5.045004, 5.416328, 46.05257], [3.419496, 2.594828, 29.966568], [3.419496, 2.594828, 38.009569], [3.419496, 2.594828, 46.05257], [-0.0, -0.0, 23.934317], [-0.0, -0.0, 31.977318], [-0.0, -0.0, 40.020319], [2.8215, 2.8215, 23.934317], [2.8215, 2.8215, 31.977318], [2.8215, 2.8215, 40.020319], [2.8215, 2.8215, -0.0], [-0.0, -0.0, 27.955818], [-0.0, -0.0, 35.998819], [-0.0, -0.0, 44.04182], [2.8215, 2.8215, 27.955818], [2.8215, 2.8215, 35.998819], [2.8215, 2.8215, 44.04182], [2.88298, 5.380926, 25.945067], [2.88298, 5.380926, 33.988068], [2.88298, 5.380926, 42.031069], [5.58152, 2.559426, 25.945067], [5.58152, 2.559426, 33.988068], [5.58152, 2.559426, 42.031069], [2.76002, 0.262074, 21.923567], [2.76002, 0.262074, 29.966568], [2.76002, 0.262074, 38.009569], [2.76002, 0.262074, 46.05257], [0.06148, 3.083574, 29.966568], [0.06148, 3.083574, 38.009569], [0.06148, 3.083574, 46.05257]]}, "structure_after_relaxing_A": {"symbols": ["O", "O", "O", "O", "O", "O", "O", "O", "O", "O", "O", "O", "O", "O", "O", "O", "O", "O", "O", "O", "O", "O", "O", "O", "O", "O", "O", "O", "O", "O", "O", "O", "O", "Hf", "Hf", "Hf", "Hf", "Hf", "Hf", "Hf", "Hf", "Hf", "Hf", "Hf", "Ca", "Ca", "Ca", "Ca", "Ca", "Ca", "Ca", "Ca", "Ca", "Ca", "Ca", "O", "O", "O", "O", "O", "O", "O", "O", "O", "O", "O", "O", "O", "O", "O", "O", "O", "O", "O", "O", "O", "O", "O", "O", "O", "O", "O", "O", "O", "O", "O", "O", "O", "O", "O", "O", "O", "O", "O", "Zr", "Zr", "Zr", "Zr", "Zr", "Zr", "Zr", "Zr", "Zr", "Zr", "Zr", "Zr", "Zr", "Ca", "Ca", "Ca", "Ca", "Ca", "Ca", "Ca", "Ca", "Ca", "Ca", "Ca", "Ca", "Ca"], "cell": [[5.643, 0.0, 0.0], [0.0, 5.643, 0.0], [0.0, 0.0, 48.06332]], "positions": [[1.118858, 1.684931, 47.609373], [1.129533, 1.690237, 7.539489], [1.12907, 1.689445, 15.512248], [3.951033, 1.131263, 8.404922], [3.950746, 1.129144, 16.376593], [1.689022, 4.515652, 47.608957], [1.691967, 4.511737, 7.539489], [1.692578, 4.5109, 15.511988], [4.513467, 3.952763, 8.404922], [4.514086, 3.950649, 16.376496], [0.580527, 0.209934, 1.987517], [0.579225, 0.209389, 9.965257], [0.578667, 0.206613, 17.937982], [2.237638, 3.035572, 1.997762], [2.242275, 3.030889, 9.965257], [2.243156, 3.028106, 17.937876], [1.130096, 1.689375, 4.418174], [1.129533, 1.690237, 12.391025], [1.132616, 1.685842, 20.365541], [3.952822, 1.131636, 3.552737], [3.951033, 1.131263, 11.525593], [3.949857, 1.127877, 19.495759], [1.693518, 4.512448, 4.419729], [1.691967, 4.511737, 12.391025], [1.689025, 4.507119, 20.365637], [4.513749, 3.95225, 3.553304], [4.513467, 3.952763, 11.525593], [4.514623, 3.949629, 19.495019], [5.065129, 5.433486, 5.977805], [5.063775, 5.433611, 13.95136], [3.401127, 2.61186, 5.979799], [3.400725, 2.612111, 13.95136], [3.409648, 2.605622, 21.922852], [-0.002645, -0.002825, -0.011328], [0.0, 0.0, 7.972206], [9.3e-05, -0.001508, 15.944623], [2.8215, 2.8215, 7.972206], [2.821661, 2.820028, 15.944732], [0.001803, -0.001191, 3.983325], [0.0, 0.0, 11.958309], [-0.001422, -0.001283, 19.931973], [2.821877, 2.820994, 3.987304], [2.8215, 2.8215, 11.958309], [2.824189, 2.819991, 19.931956], [2.879043, 5.386231, 1.99878], [2.878984, 5.389546, 9.965257], [2.878941, 5.386085, 17.93617], [5.585908, 2.562747, 1.996965], [5.585516, 2.568046, 9.965257], [5.586377, 2.564661, 17.935614], [2.76484, 0.253354, 5.97986], [2.764016, 0.253454, 13.95136], [0.05791, 3.075155, 5.978903], [0.057484, 3.074954, 13.95136], [0.060159, 3.081568, 21.915361], [1.111239, 1.712021, 23.481477], [1.115718, 1.703704, 31.521318], [1.115453, 1.703354, 39.563529], [3.938034, 1.122382, 24.3881], [3.937218, 1.117796, 32.433318], [3.937232, 1.117816, 40.476673], [3.946393, 1.111347, 0.433489], [1.710138, 4.533211, 23.48063], [1.705782, 4.525204, 31.521318], [1.705719, 4.525296, 39.563513], [4.526275, 3.944224, 24.389168], [4.527282, 3.939296, 32.433318], [4.526629, 3.939186, 40.477049], [4.531644, 3.94143, 0.432707], [0.599443, 0.229523, 25.945751], [0.597996, 0.226672, 33.988068], [0.598025, 0.225803, 42.031923], [2.222443, 3.051193, 25.945949], [2.223504, 3.048172, 33.988068], [2.221087, 3.047484, 42.029439], [1.11659, 1.704837, 28.412748], [1.115718, 1.703704, 36.454819], [1.112791, 1.704603, 44.497586], [3.938313, 1.12068, 27.498791], [3.937218, 1.117796, 35.542819], [3.936864, 1.117183, 43.585023], [1.705272, 4.526305, 28.413006], [1.705782, 4.525204, 36.454819], [1.7057, 4.525163, 44.498298], [4.526819, 3.942088, 27.499108], [4.527282, 3.939296, 35.542819], [4.52479, 3.940326, 43.586598], [5.055001, 5.427036, 21.92274], [5.044542, 5.416747, 29.966545], [5.045004, 5.416328, 38.009569], [5.050075, 5.421225, 46.058135], [3.42012, 2.595097, 29.966586], [3.419496, 2.594828, 38.009569], [3.417408, 2.595331, 46.046717], [0.003143, 0.003393, 23.936263], [0.0, 0.0, 31.977318], [7.8e-05, -0.000339, 40.02081], [2.819508, 2.824674, 23.936307], [2.8215, 2.8215, 31.977318], [2.821012, 2.821201, 40.019713], [2.823913, 2.81891, -0.011743], [0.000308, 0.001962, 27.956298], [0.0, 0.0, 35.998819], [-0.000284, -0.000641, 44.043118], [2.821633, 2.823523, 27.956211], [2.8215, 2.8215, 35.998819], [2.818624, 2.820167, 44.038728], [2.884762, 5.384251, 25.943311], [2.88298, 5.380926, 33.988068], [2.883505, 5.380124, 42.030994], [5.580652, 2.562767, 25.943793], [5.58152, 2.559426, 33.988068], [5.579147, 2.558463, 42.032207], [2.762994, 0.259714, 21.915269], [2.759721, 0.262688, 29.966991], [2.76002, 0.262074, 38.009569], [2.759791, 0.257195, 46.057616], [0.061914, 3.08414, 29.966778], [0.06148, 3.083574, 38.009569], [0.060382, 3.080216, 46.059273]]}}, "run_times": ["r²SCAN relaxation of a strained layer in the DFT code, 4 runs (20 atoms): 21 to 67 s each on 16 vCPUs (AMD EPYC, Intel Xeon).", "r²SCAN bands and permittivity of a strained layer in the DFT code, 2 runs (20 atoms): 45 to 122 s each on 16 vCPUs (AMD EPYC, Intel Xeon).", "r²SCAN, HSE06, dielectric-dependent hybrid and spin–orbit levels of a strained layer in the DFT code, 2 runs (20 atoms): 83 to 144 s each on 16 vCPUs (AMD EPYC).", "r²SCAN relaxation of the superlattice (120 atoms): 362 s on 16 vCPUs (Intel Xeon)."]}